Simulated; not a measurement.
{"formula": "Tl3Mg2SbS6", "space_group": "C2/m", "property": "effective masses", "method": {"name": "r²SCAN without spin–orbit coupling or phonons, as the bare bands' conductivity masses, averaged over each edge's carriers at 300 K", "program": "The DFT code and BoltzTraP2 26.3.1"}, "notes": ["A carrier's mass is the harmonic mean over directions.", "The distance to the next band is the least at one k-point, among the states within 0.1 eV of the edge.", "Spin–orbit coupling on its heavy atoms can change the masses markedly.", "Coordinates of k are in the reciprocal axes of the conventional cell."], "caution": "Some of these results are doubtful; see the notes after them.", "values": {"electron_mass_mₑ": 0.54, "electron_masses_by_direction_mₑ": {"at 3° from the normal to the ab plane": 0.37, "along b": 0.64, "at 3° from a": 0.8}, "electron_density_of_states_mass_mₑ": 0.77, "effective_density_of_conduction_states_at_300_K_per_cm3": 1.7e+19, "conduction_bottom_at": "zone-boundary point k = (0, 1, 0.5)", "distance_to_the_next_conduction_band_eV": 1.54, "hole_mass_mₑ": 0.27, "hole_masses_by_direction_mₑ": {"normal to the ab plane": 0.1, "along a": 1.2, "along b": 1.7}, "hole_density_of_states_mass_mₑ": 0.58, "effective_density_of_valence_states_at_300_K_per_cm3": 1.1e+19, "valence_top_at": "zone-boundary point k = (0, 0, 0.5)", "distance_to_the_next_valence_band_eV": 0.84}, "structure": {"cell": {"a": 6.595, "b": 11.396, "c": 7.736, "beta": 106.19}, "sites": [["Tl", "2a", 0, 0, 0], ["Tl", "4g", 0, 0.3273, 0], ["Mg", "4h", 0, 0.1666, 0.5], ["Sb", "2d", 0, 0.5, 0.5], ["S", "4i", 0.2439, 0, 0.6951], ["S", "8j", 0.223, 0.3402, 0.6848]], "relaxed_in": "r²SCAN", "starting_structure": "a calculated one from the Alexandria database"}, "ground_state": {"method": "r²SCAN", "program": "dft", "energy_above_hull_meV_per_atom": 38, "magnetic_order": "none"}, "notes_on_the_results": {"notes": ["The gap of these bands, 0.19 eV, is well under HSE06's with spin–orbit coupling, 0.52, so a light band's mass is probably too light.", "The remaining notes are on the crystal's structure and ground state.", "In r²SCAN, a gap as narrow as this crystal's is often half the real one, or less."], "on_the_method": {"known_error": "These bands' gap is far from HSE06's, which our tests don't cover, and a light band's mass can then be off by a factor of two or more."}}, "run_times": {"this_property": ["r²SCAN single point with band energies, 6 runs (12 atoms, 100 k-points): from 4 s (bands at 63 k-points) to 27 s (bands at 320 k-points) on 16 vCPUs, summing to 1.8 min.", "BoltzTraP2, band interpolation and Boltzmann transport (12 atoms, 2 bands, 768 irreducible k-points): 24 s on 4 vCPUs (AMD EPYC).", "Together these used 30 vCPU-minutes."]}}